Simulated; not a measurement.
{"molecule": "La(NHMe)3", "what": "How tris(methylamido)lanthanum ionises, takes up an electron and breaks into ions, in the gas", "formula": "C3H12LaN3", "ligands": {"NHMe": "methylamido"}, "about": "Each species is calculated as one molecule in vacuum, in its lowest form found. Molecules are chosen to fill series, and some have never been made.", "series": ["The ions of M(NHMe)3, in the gas", "The ions of LaX3, in the gas", "The ions of LaH₃₋ₙ(NHMe)ₙ, in the gas", "The ions of LaCl₃₋ₙ(NHMe)ₙ, in the gas", "Ions by the loss of NHMe from M(NHMe)3, in the gas", "Ions by the loss of X from LaX3, in the gas"], "method": {"program": "PySCF 2.15.1, with density fitting. Our own code converges most of its orbitals, by direct minimisation, moves the atoms, and does some of its sums in a faster order.", "structures": "Relaxed in ωB97X-D3(BJ) and def2-TZVP (def2-SVP on C and H past 12 atoms), with core potentials beyond Kr, and with diffuse s and p functions for an anion. Differences of its forces gave the harmonic vibrations. Hirshfeld's charges and spins rest on spherical, spin-restricted Hartree–Fock atoms in their ground configurations, with fractional fillings.", "search": "A neutral's shapes, conformers and spins were searched with the learned potential OrbMol-v2, and then with DFT. Each ion was relaxed in its likely spins, first in def2-SVP, from the neutral's structure, from forms that the potential proposed and, with up to 8 atoms, from stretched and bent ones. It's the lowest form that any start reached, even if its bonds changed. Other isomers weren't searched for, and may lie lower.", "energies": "Differences of single points on those structures, with all electrons and scalar relativity (X2C), in x2c-TZVPPall with diffuse s, p and d functions (on H, x2c-TZVPall with a diffuse s). Each electronic state is the lowest found in ωB97X-D3(BJ), and the other methods start from it. Open shells are unrestricted, and so is a singlet where that was found to lower it. The main method is ωB97M-V, whose VV10 term is added after convergence, and B2GP-PLYP is a double hybrid. Each species has the spin that is lowest in ωB97M-V, unless all three other functionals put another lower. PBE0, and r²SCAN more so, tend to spread a hole or an extra electron too widely, which makes such ions too stable. An anion counts only if it holds its electron, in ωB97M-V and at its own structure, since the energy of one that doesn't depends on the basis.", "CCSD(T)": "On BHandHLYP's determinant of the same state, in x2c-QZVPPall with diffuse s to f functions (on H, x2c-TZVPPall with diffuse s and p). The empty orbitals are cut to the natural ones with fillings over about 10⁻⁴, and MP2 adds the rest. The valence is correlated, with the outer core of groups 1 to 12 and the filled d shell of groups 13 and 14. It isn't extrapolated to a complete basis.", "shared_terms": "Every method's value includes the same spin–orbit shift, from two-component X2C with Boettger's screening, in a split-valence basis, with 30% exact and 70% non-collinear Slater exchange, whose spin part is scaled where a transition metal's spin would otherwise change. In tests that scaling itself lowered a state by up to 0.14 eV (2% of an ionisation energy), and which states had it isn't recorded. The shift can also miss much of a degenerate level's lowering, which matters most in small radicals of heavy metals. Adiabatic values and thresholds are for 0 K, with the same unscaled zero-point energies. Vertical ones have none. An affinity is positive where the anion lies below the neutral.", "neutrals_whose_search_was_refined_in_PBE0-D3(BJ)_in_dft": ["La(NHMe)3", "La(NHMe)2", "NHMe"]}, "checks_against_measurements": ["On 24 measured vertical ionisation energies of transition metals' compounds (d⁰ and d¹⁰ halides and oxides, metallocenes and two carbonyls), ωB97M-V is off by a mean of 0.22 eV (2.3%), which passes the limit of 5% that was set beforehand, as do its trends. It had no case like this one, so this counts as unchecked.", "On 23 measured adiabatic ionisation energies of transition metals' compounds (small oxides, carbonyls, Cp compounds and three monofluorides), ωB97M-V is off by a mean of 0.22 eV (2.9%), which passes the limit of 5% that was set beforehand, as do its trends. It had no case like this one, so this counts as unchecked.", "On 36 measured adiabatic electron affinities of transition metals' compounds (mostly oxides and carbonyls, with only two halides), ωB97M-V is off by a mean of 0.20 eV (9.8%), which passes the limit of 12% that was set beforehand, as do its trends. It had no case like this one, so this counts as unchecked.", "On 14 measured vertical detachment energies (two thirds of them of metal halides' closed-shell anions), ωB97M-V is off by a mean of 0.13 eV (2.7%), but that is too few to judge. It gave no value for 1 more. Its mean signed error is -2.0%, and its largest is 0.22 eV. Its differences between related molecules are 17% off, and 5 of the 5 that are clearly not zero have the right sign. The other methods' mean errors are PBE0-D3(BJ) 11.1% on 14, r²SCAN-D4 15.0% on 14, B2GP-PLYP-D3(BJ) 5.4% on 14, CCSD(T) 1.2% on 14.", "On 16 measured thresholds of dissociative ionisation (of halomethanes, three hydrides and three carbonyls), ωB97M-V is off by a mean of 0.25 eV (2.1%), which passes the limit of 3% that was set beforehand, as do its trends. It had no case like this one, so this counts as unchecked.", "Vertical affinities and the other thresholds have no check of their own."], "check_of_the_search": "120 of these molecules, of up to 25 atoms, were drawn at random and calculated again from other starts, with twice the search. Of 63 main-group ones, 59 kept their ionisation energies and adiabatic affinity within 0.05 eV (about 0.5% of an ionisation energy), and in 1 a value changed by over 0.2 eV or only one search found the ion. Of 57 with a transition metal, 54 kept their ionisation energies and adiabatic affinity within 0.05 eV (about 0.5% of an ionisation energy), and in none a value changed by over 0.2 eV or only one search found the ion.", "check_in_a_second_code": "Psi4 1.11 repeated ωB97M-V's single points for 56 small molecules drawn at random, from its own first guess and with no search for the electronic state. Of 99 adiabatic ionisation energies and affinities, 88 agree within 0.02 eV (about 0.2% of an ionisation energy, or 1% of an affinity), and 9 differ by over 0.1 eV. In 8 of those Psi4's total energies are the higher, as they would be if it stopped in a higher state. The median difference is 0.3 meV. ", "ionisation": {"vertical_ionisation_energy": {"eV": {"ωB97M-V": 7.65, "PBE0-D3(BJ)": 7.0, "r²SCAN-D4": 6.65, "B2GP-PLYP-D3(BJ)": 7.61, "CCSD(T)": 7.52}, "agreement": "They agree on its sign, and span 1.00 eV (13% of ωB97M-V's).", "of_which_eV": {"spin–orbit": 0.0}}, "adiabatic_ionisation_energy": {"eV": {"ωB97M-V": 6.93, "PBE0-D3(BJ)": 6.79, "r²SCAN-D4": 6.67, "B2GP-PLYP-D3(BJ)": 6.92, "CCSD(T)": 6.98}, "agreement": "They agree on its sign, and span 0.31 eV (4% of ωB97M-V's).", "of_which_eV": {"zero-point": -0.02, "spin–orbit": 0.0}}, "the_ion's_relaxation_from_the_neutral's_structure_in_ωB97M-V_eV": -0.7, "the_orbital_that_is_emptied_in_ωB97M-V": {"percent_on": {"N 2p": 83, "H 1s": 11}, "rms_radius_Å": 2.3, "without_that_electron_it_is_a": "doublet"}}, "attachment": {"adiabatic_electron_affinity": {"eV": {"ωB97M-V": 0.07, "PBE0-D3(BJ)": 0.23, "r²SCAN-D4": 0.25, "B2GP-PLYP-D3(BJ)": 0.19, "CCSD(T)": 0.25}, "agreement": "They agree on its sign, and span 0.18 eV (257% of ωB97M-V's).", "of_which_eV": {"zero-point": 0.06, "spin–orbit": -0.02}}, "anion's_vertical_detachment_energy": {"eV": {"ωB97M-V": 0.21, "PBE0-D3(BJ)": 0.36, "r²SCAN-D4": 0.34, "B2GP-PLYP-D3(BJ)": 0.31, "CCSD(T)": 0.37}, "agreement": "They agree on its sign, and span 0.16 eV (76% of ωB97M-V's).", "of_which_eV": {"spin–orbit": 0.0}}, "the_extra_electron's_orbital_in_the_relaxed_anion_in_ωB97M-V": {"percent_on": {"La 6s": 41, "La 5d": 16, "beyond the free atoms' filled and partly filled shells": 40}, "rms_radius_Å": 3.8, "without_that_electron_it_is_a": "singlet"}, "notes": ["At the neutral's structure, La(NHMe)3⁻ isn't bound in these calculations, so no vertical affinity is given."]}, "breaking": {"a_threshold_is": "The least energy that an electron has to bring, for two parts at rest in their lowest forms. An ion can appear later than that, since no barrier or rate of breaking is calculated, and attachment happens only at the molecule's resonances, which aren't calculated either. A negative threshold means that the step gives out energy. To break a bond into neutrals or an ion pair, an electron usually has to excite the molecule first, which can take several eV more than the energy given. Only the breaks that are listed were calculated, and another, such as one within a ligand or the loss of H2 or HX, may need less.", "breaks": [{"parts": [{"species": "La(NHMe)2", "name": "bis(methylamido)lanthanum", "spins": {"La(NHMe)2": "doublet", "La(NHMe)2⁺": "singlet", "La(NHMe)2⁻": "singlet"}, "in_ωB97M-V_eV": {"adiabatic ionisation energy, to La(NHMe)2⁺ (rearranged)": 4.56, "adiabatic electron affinity": 0.64}, "notes": ["La(NHMe)2⁺ has 1 new La–H contact at a bonding distance (2.69 Å)."]}, {"species": "NHMe", "name": "methylaminyl radical", "spins": {"NHMe": "doublet", "NHMe⁺": "singlet", "NHMe⁻": "singlet"}, "in_ωB97M-V_eV": {"adiabatic ionisation energy, to NHMe⁺ (rearranged)": 5.94, "adiabatic electron affinity": 0.39}, "notes": ["NHMe⁺ has 1 stretched or broken C–H bond (2.00 Å) and 1 new N–H contact at a bonding distance (1.02 Å).", "In the search's def2-SVP, the lowest form with the neutral's bonds is a triplet 3.9 eV higher, which may not be a minimum."]}], "thresholds": [{"bond dissociation energy at 0 K": "La(NHMe)3 → La(NHMe)2 + NHMe", "eV": {"ωB97M-V": 3.74, "PBE0-D3(BJ)": 3.5, "r²SCAN-D4": 3.46, "B2GP-PLYP-D3(BJ)": 3.67, "CCSD(T)": 3.65}, "agreement": "They agree on its sign, and span 0.28 eV (7% of ωB97M-V's).", "of_which_eV": {"zero-point": -0.11, "spin–orbit": 0.01}}, {"dissociative ionisation": "e⁻ + La(NHMe)3 → La(NHMe)2⁺ (rearranged) + NHMe + 2 e⁻", "eV": {"ωB97M-V": 8.31, "PBE0-D3(BJ)": 8.17, "r²SCAN-D4": 8.08, "B2GP-PLYP-D3(BJ)": 8.35, "CCSD(T)": 8.34}, "agreement": "They agree on its sign, and span 0.27 eV (3% of ωB97M-V's).", "of_which_eV": {"zero-point": -0.07, "spin–orbit": 0.01}, "dissociation_energy_of_La(NHMe)3⁺_into_these_in_ωB97M-V_eV": 1.37}, {"dissociative ionisation": "e⁻ + La(NHMe)3 → La(NHMe)2 + NHMe⁺ (rearranged) + 2 e⁻", "eV": {"ωB97M-V": 9.69, "PBE0-D3(BJ)": 9.6, "r²SCAN-D4": 9.65, "B2GP-PLYP-D3(BJ)": 9.63, "CCSD(T)": 9.61}, "agreement": "They agree on its sign, and span 0.09 eV (1% of ωB97M-V's).", "of_which_eV": {"zero-point": 0.03, "spin–orbit": 0.01}, "dissociation_energy_of_La(NHMe)3⁺_into_these_in_ωB97M-V_eV": 2.75}, {"dissociative attachment": "e⁻ + La(NHMe)3 → La(NHMe)2⁻ + NHMe", "eV": {"ωB97M-V": 3.11, "PBE0-D3(BJ)": 2.94, "r²SCAN-D4": 2.9, "B2GP-PLYP-D3(BJ)": 3.05, "CCSD(T)": 2.87}, "agreement": "They agree on its sign, and span 0.24 eV (8% of ωB97M-V's).", "of_which_eV": {"zero-point": -0.15, "spin–orbit": 0.01}, "dissociation_energy_of_La(NHMe)3⁻_into_these_in_ωB97M-V_eV": 3.18}, {"dissociative attachment": "e⁻ + La(NHMe)3 → La(NHMe)2 + NHMe⁻", "eV": {"ωB97M-V": 3.36, "PBE0-D3(BJ)": 3.23, "r²SCAN-D4": 3.21, "B2GP-PLYP-D3(BJ)": 3.31, "CCSD(T)": 3.22}, "agreement": "They agree on its sign, and span 0.15 eV (4% of ωB97M-V's).", "of_which_eV": {"zero-point": -0.17, "spin–orbit": 0.01}, "dissociation_energy_of_La(NHMe)3⁻_into_these_in_ωB97M-V_eV": 3.43}, {"ion pair": "e⁻ + La(NHMe)3 → La(NHMe)2⁺ (rearranged) + NHMe⁻ + e⁻", "eV": {"ωB97M-V": 7.92, "PBE0-D3(BJ)": 7.9, "r²SCAN-D4": 7.82, "B2GP-PLYP-D3(BJ)": 7.99, "CCSD(T)": 7.9}, "agreement": "They agree on its sign, and span 0.17 eV (2% of ωB97M-V's).", "of_which_eV": {"zero-point": -0.12, "spin–orbit": 0.01}}]}], "notes": ["In ωB97M-V the lowest dissociative ionisation here is e⁻ + La(NHMe)3 → La(NHMe)2⁺ (rearranged) + NHMe + 2 e⁻, at 8.31 eV. It's the lowest in the other methods too.", "In ωB97M-V the lowest dissociative attachment here is e⁻ + La(NHMe)3 → La(NHMe)2⁻ + NHMe, at 3.11 eV. It's the lowest in the other methods too."]}, "structures": [{"species": "La(NHMe)3", "spin": "singlet", "in_ωB97X-D3(BJ)": {"parts": [{"part": "La", "count": 1, "Hirshfeld_charge_e": 0.88}, {"part": "NHMe", "count": 3, "distances_Å": {"La–N": 2.303}, "Hirshfeld_charge_e": -0.29}], "angles_degrees": {"N–La–N": [120]}, "zero_point_energy_eV": 4.315, "atoms_Å": "La 0.000 0.000 0.000; C 2.489 -1.867 -0.219; N 1.237 -1.871 0.522; H 2.611 -2.725 -0.910; H 2.542 -0.959 -0.862; H 3.395 -1.830 0.418; H 1.173 -2.693 1.108; C -0.127 2.632 -1.668; N 0.823 1.543 -1.499; H 0.261 3.625 -1.366; H -1.020 2.456 -1.026; H -0.522 2.735 -2.699; H 1.641 1.692 -2.075; C -2.383 -0.785 1.853; N -2.061 0.328 0.974; H -1.550 -1.524 1.845; H -3.284 -1.356 1.552; H -2.516 -0.503 2.917; H -2.811 1.008 0.971"}}, {"species": "La(NHMe)3⁺", "spin": "doublet", "⟨S²⟩_in_ωB97M-V": 0.75, "starts_relaxed": {"by the learned potential": 28, "by DFT": 3}, "in_ωB97X-D3(BJ)": {"parts": [{"part": "La", "count": 1, "Hirshfeld_charge_e": 1.04, "Hirshfeld_spin": 0.02}, {"part": "NHMe", "count": 1, "distances_Å": {"La–N": 2.623}, "Hirshfeld_charge_e": 0.29, "Hirshfeld_spin": 0.96}, {"part": "NHMe", "count": 1, "distances_Å": {"La–N": 2.227}, "Hirshfeld_charge_e": -0.18, "Hirshfeld_spin": 0.0}, {"part": "NHMe", "count": 1, "distances_Å": {"La–N": 2.219}, "Hirshfeld_charge_e": -0.15, "Hirshfeld_spin": 0.03}], "angles_degrees": {"N–La–N": [95, 98, 116]}, "zero_point_energy_eV": 4.3, "atoms_Å": "La 0.000 0.000 0.000; C -2.778 2.103 -0.729; N -1.342 2.127 -0.744; H -3.150 1.185 -0.256; H -3.164 2.176 -1.765; H -3.172 2.993 -0.200; H -1.021 2.994 -1.181; C -1.925 -0.073 2.364; N -1.682 -0.872 1.171; H -2.925 0.397 2.391; H -1.788 -0.629 3.309; H -1.199 0.774 2.407; H -2.304 -1.669 1.124; C -0.437 -2.118 -2.024; N 0.325 -0.871 -2.015; H 0.189 -3.014 -2.178; H -1.253 -2.133 -2.767; H -0.934 -2.268 -1.035; H 0.805 -0.722 -2.893"}}, {"species": "La(NHMe)3⁻", "spin": "doublet", "⟨S²⟩_in_ωB97M-V": 0.75, "starts_relaxed": {"by the learned potential": 28, "by DFT": 3}, "in_ωB97X-D3(BJ)": {"parts": [{"part": "La", "count": 1, "Hirshfeld_charge_e": 0.17, "Hirshfeld_spin": 0.89}, {"part": "NHMe", "count": 3, "distances_Å": {"La–N": 2.337}, "Hirshfeld_charge_e": -0.39, "Hirshfeld_spin": 0.03}], "angles_degrees": {"N–La–N": [110, 111]}, "zero_point_energy_eV": 4.256, "atoms_Å": "La 0.000 0.000 0.000; C 2.717 -1.638 0.047; N 1.646 -1.340 0.977; H 2.855 -2.720 -0.166; H 2.499 -1.172 -0.939; H 3.711 -1.237 0.344; H 1.816 -1.779 1.873; C 0.111 2.661 -1.719; N 0.955 1.500 -1.515; H 0.564 3.623 -1.391; H -0.820 2.559 -1.119; H -0.231 2.805 -2.767; H 1.793 1.562 -2.079; C -1.344 0.362 2.853; N -1.203 1.147 1.642; H -0.847 -0.624 2.722; H -2.395 0.125 3.127; H -0.867 0.811 3.752; H -1.663 2.043 1.740"}}], "run_times": ["ωB97X-D3(BJ) relaxations of a neutral species, with its vibrations, and its single points in four functionals and with spin–orbit coupling, and its ions at that structure, its Hartree–Fock orbitals and its dipole in small fields, in PySCF, 2 runs (13 to 19 atoms): 649 to 944 s each on 8 vCPUs (AMD EPYC).", "CCSD(T) in a quadruple-zeta basis, in PySCF, 5 runs (19 atoms): 939 to 15,647 s each on 32 vCPUs (AMD EPYC, Intel Xeon).", "search over the ions' shapes, conformers and spins, with the learned potential OrbMol-v2, 3 runs (6 to 19 atoms): 38 to 96 s each on 4 vCPUs (AMD EPYC).", "ωB97X-D3(BJ) relaxations of a cation, with its vibrations, and its single points in four functionals and with spin–orbit coupling, in PySCF, 2 runs (13 to 19 atoms): 528 to 1,550 s each on 8 vCPUs (AMD EPYC).", "ωB97X-D3(BJ) relaxations of an anion, with its vibrations, and its single points in four functionals and with spin–orbit coupling, in PySCF, 2 runs (13 to 19 atoms): 1,008 to 1,614 s each on 8 vCPUs (AMD EPYC).", "CCSD(T) in a quadruple-zeta basis, in PySCF, 6 runs (13 atoms): 345 to 1,883 s each on 16 vCPUs (AMD EPYC, Intel Xeon).", "ωB97X-D3(BJ) relaxations of a neutral species, with its vibrations, and its single points in four functionals and with spin–orbit coupling, and its ions at that structure, its Hartree–Fock orbitals and its dipole in small fields, in PySCF (6 atoms): 126 s on 4 vCPUs (AMD EPYC).", "CCSD(T) in a quadruple-zeta basis, in PySCF, 3 runs (6 atoms): 19 to 38 s each on 4 vCPUs (AMD EPYC).", "ωB97X-D3(BJ) relaxations of a cation, with its vibrations, and its single points in four functionals and with spin–orbit coupling, in PySCF (6 atoms): 101 s on 4 vCPUs (AMD EPYC).", "ωB97X-D3(BJ) relaxations of an anion, with its vibrations, and its single points in four functionals and with spin–orbit coupling, in PySCF (6 atoms): 78 s on 4 vCPUs (AMD EPYC)."]}